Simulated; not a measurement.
{"formula": "Ag2HgSiS4", "space_group": "Pmn2_1", "property": "relaxed structure and formation energy", "method": {"name": "r²SCAN", "program": "dft", "known_error": "On compounds other than oxides and halides in our tests, it missed measured formation enthalpies by 0.06 eV per atom and volumes by 1.6% on average. Its competing phases and elements may have used any of our builds. Put on one zero, their energies agreed within 0.13 meV per atom in nine of ten, but about one magnetic run in fifty ended in another state."}, "notes": ["A learned potential took the relaxation's first steps, and DFT finished it. No distortion of lower symmetry was looked for, except any that an order of spins or orbitals brings, so the crystal may be unstable against one.", "The values with spin–orbit coupling rest on a further run, with no atom moved. All the others leave it out.", "The hull is built from a list of measured and predicted phases of these elements, in the same method. Most of those were relaxed by a learned potential and then loosely by DFT, which in a few left the potential's cell as it was.", "In our tests the cohesive energies of 22 transition metals missed by 0.4 eV per atom on average, and a compound carries its elements' errors in proportion.", "A label such as S1 counts that element's sites, in the structure's order.", "Our list of phases has no other structure of this formula, so none was compared.", "r²SCAN puts Cu's and Ag's filled d levels too high, so such a compound's gap is typically 0.6 to 1.1 eV too narrow, and can close."], "structure": {"cell": {"a": 7.665, "b": 7.04, "c": 6.636}, "sites": [["Ag", "4b", 0.2412, 0.1707, 0], ["Hg", "2a", 0, 0.3673, 0.4858], ["Si", "2a", 0, 0.6756, 0.9825], ["S", "2a", 0, 0.3913, 0.8726], ["S", "2a", 0, 0.6852, 0.3037], ["S", "4b", 0.2252, 0.827, 0.8778]], "relaxed_in": "r²SCAN", "before_relaxation": {"source": "a guess, made by putting other elements into another crystal's structure, and relaxing or resizing it with learned potentials", "space_group": "Pmn2_1", "cell": {"a": 7.646, "b": 7.103, "c": 6.609}, "sites": [["Ag", "4b", 0.2357, 0.1645, 0], ["Hg", "2a", 0, 0.3712, 0.4825], ["Si", "2a", 0, 0.6735, 0.9861], ["S", "2a", 0, 0.3924, 0.8746], ["S", "2a", 0, 0.6898, 0.3085], ["S", "4b", 0.2254, 0.8244, 0.8807]]}}, "values": {"formation_energy_eV_per_atom": -0.425, "energy_above_hull_meV_per_atom": 0, "cohesive_energy_eV_per_atom": 3.26, "band_gap_eV": 0.94, "gap_is_direct": true, "least_direct_gap_eV": 0.94, "density_g_per_cm3": 5.31, "volume_Å3_per_atom": 22.38, "magnetic_order": "none", "formation_energy_with_spin_orbit_eV_per_atom": -0.427, "band_gap_with_spin_orbit_eV": 0.93, "least_direct_gap_with_spin_orbit_eV": 0.93, "dimensions_of_bonding": 3, "is_polar": true, "nearest_neighbours_Å": {"Si–S": 2.13, "Ag–S": 2.52, "Hg–S": 2.54}, "neighbours": {"Ag": "4 S at 2.52 to 2.58 Å [AgS₄ tetrahedron, angles 99 to 116°]", "Hg": "4 S (1 at 2.54, 1 at 2.57 and 2 at 2.61 Å) [HgS₄ tetrahedron, angles 108 to 115°]", "Si": "4 S (2 at 2.13 and 2 at 2.14 Å) [SiS₄ tetrahedron]", "S1": "1 Si at 2.13 Å, 2 Ag at 2.56 Å and 1 Hg at 2.57 Å", "S2": "1 Si at 2.13 Å, 1 Hg at 2.54 Å and 2 Ag at 2.58 Å", "S3": "1 Si at 2.14 Å, 2 Ag at 2.52 and 2.55 Å and 1 Hg at 2.61 Å"}, "shortest_distances_of_other_pairs_Å": {"Ag–Ag": 3.7, "Ag–Hg": 3.81, "Hg–Si": 3.84, "Ag–Si": 3.92}, "lowest_mixture_of_other_formulas": [{"formula": "Ag4HgSi2S7", "space_group": "Cc", "share_of_atoms": 0.875, "formation_energy_eV_per_atom": -0.442, "structure_is_by_analogy": true}, {"formula": "HgS", "space_group": "P3_221", "share_of_atoms": 0.125, "formation_energy_eV_per_atom": -0.24, "structure_is_from": "the Materials Project"}], "energy_above_that_mixture_meV_per_atom": -8}, "notes_on_the_results": {"notes": ["Through its 4 S, Ag shares corners with 4 Ag (Ag–S–Ag 93 to 108°), 4 Hg and 4 Si. Through its 4 S, Hg shares corners with 8 Ag and 4 Si. Through its 4 S, Si shares corners with 8 Ag and 4 Hg.", "The formation energy is relative to fcc Ag, solid Hg, diamond Si and orthorhombic S₈.", "The relaxed crystal is itself among the listed phases, one built by analogy with a form of Cu₂HgSiS₄.", "No moments survive from a start with parallel spins.", "The band gap is direct, at Γ."]}, "run_times": {"relaxation_and_ground_state": ["The learned potential PET-MAD, first guess at the structure, which DFT may not use (16 atoms): 17 s on 4 vCPUs (AMD EPYC).", "r²SCAN single point, 4 runs (16 atoms): from 18 s (36 k-points) to 50 s (36 k-points, spin-polarised) on 4 vCPUs, summing to 2.3 min.", "r²SCAN relaxation (16 atoms, 54 k-points, 7 steps): 13 s on 16 vCPUs (AMD EPYC).", "r²SCAN single point with band energies (16 atoms, 72 k-points, bands at 93 k-points): 26 s on 16 vCPUs (AMD EPYC).", "r²SCAN single point with band energies (16 atoms, 72 k-points, bands at 4 k-points): 29 s on 4 vCPUs (AMD EPYC).", "r²SCAN+SOC single point with band energies (16 atoms, 36 k-points, bands at 12 k-points): 25 s on 16 vCPUs (AMD EPYC).", "Together these used 29 vCPU-minutes."]}}